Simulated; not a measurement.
{"formula": "MgGeN2", "space_group": "Pna2_1", "property": "point defect", "of": {"defect": "Al on Ge's site"}, "method": {"name": "HSE06 supercell at one k-point, with the atoms held where r²SCAN left them after a search in PBEsol, and corrected for its size", "program": "VASP 6.6.1, with our DFT code for the band gap and the permittivities, and pydefect 0.10.1 for the correction", "known_error": "Only two deep acceptors' levels were checked, which were 0.06 and 0.13 eV deeper than measured; it binds localised holes less deeply than our study in r²SCAN, by up to 2 eV in the widest gaps."}, "notes": ["Charges from +1 to −1 were calculated, in a supercell of 64 atoms whose images lie 10.0 Å apart. There, at one mean-value k-point, away from Γ, VASP relaxed eight defect structures with PBEsol, and then, with r²SCAN, the best at each charge that the defect held. A relaxation stops, often at its first step in the second functional, once it is predicted to gain under 4 meV more in the first or 8 meV in the second, and that gain is counted. One that runs out of steps may have up to 50 meV left. The size correction (after Kumagai and Oba) uses a static permittivity of 8.0 to 9.4 by axis.", "Only the nearest neighbours are listed, so longer bonds may be left out.", "The remaining notes are on the crystal's structure and ground state.", "The gap in r²SCAN is typically 20 to 30% too narrow, by our tests."], "caution": "Some of these results are doubtful; see the notes after them.", "structure": {"cell": {"a": 5.497, "b": 6.606, "c": 5.171}, "sites": [["Mg", "4a", 0.0849, 0.1234, 0], ["Ge", "4a", 0.0736, 0.6258, 0.0078], ["N", "4a", 0.0598, 0.6066, 0.3673], ["N", "4a", 0.1006, 0.1439, 0.406]], "relaxed_in": "r²SCAN", "starting_structure": "a calculated one from the Materials Project"}, "values": {"host_band_gap_eV": 4.14, "stable_charges": [0, -1], "further_charges_may_be_stable": true, "transition_levels": [{"charges": "0/-1", "above_valence_band_eV": null, "below_conduction_band_eV": null}]}, "ground_state": {"method": "r²SCAN", "program": "our DFT code", "energy_above_hull_meV_per_atom": 0, "magnetic_order": "none"}, "notes_on_the_results": {"notes": ["VASP then ran HSE06 on two of the defect's structures and on the perfect cell, with the atoms held. Those are the states that were stable in r²SCAN or might become so, and the hybrid hasn't tested any other charge. The valence-band top is the perfect cell's highest level, moved by r²SCAN's step from its k-point to the true top, and the gap of 4.1 eV is HSE06's by our DFT code.", "As the Fermi level rises through the gap, the defect's charge goes from 0 to −1. (0/−1) isn't settled: at a charge of 0, the study in r²SCAN, with self-interaction taken out, traps its hole, and the hybrid binds it less than that study does, and by under 0.6 eV if at all, on a structure from that study. It isn't known whether the defect can turn positive.", "Counting from the valence-band top, the study from r²SCAN's energies, in the same gap, has (0/−1) at 0.93 eV. That study's energy at a charge of 0 isn't plain r²SCAN's, whose self-interaction tends to spread a carrier. The trapped hole's energy is taken from its orbital, as calculated in the same structure without that carrier.", "At a charge of −1, it has 4 N at 1.87 Å, where Ge had 4 N at 1.86 Å.", "With self-interaction taken out, the study in r²SCAN traps a hole 0.93 eV from the valence-band top, at a charge of 0. Methods can differ by half an eV or more on such a carrier, even on one structure.", "These further numbers aren't settled. A state at a charge of 0 isn't counted, since a carrier is bound less than in r²SCAN with its self-interaction taken out. If it is counted, then by HSE06's own states, at 0 and −1, (0/−1) lies 0.59 eV above the valence-band top.", "No starting structure put a second hole into the first one's distortion, so a state with two may lie lower than any here, which would deepen its level or add one.", "HSE06 often makes so wide a gap too narrow, by a few tenths of an eV or, in the widest, by over 2 eV, so levels may lie further from one edge or both than is given, and one just inside the true gap may be missed.", "The remaining notes are on the crystal's structure and ground state.", "An estimate puts this formula's other structure higher. It rests on a stored DFT result in our DFT code's r²SCAN+rVV10, shifted by a fit to the scale of our DFT code's r²SCAN. Only the shift depends on a structure that a learned potential relaxed."]}, "run_times": {"this_property": ["Our DFT code, r²SCAN single point (16 atoms, 54 k-points): 16 s on 4 vCPUs (AMD EPYC).", "Our DFT code, HSE06 single point with band energies (16 atoms, 36 k-points, bands at 1 k-point): 32 s on 16 vCPUs (Intel Xeon).", "Our DFT code, r²SCAN single point with band energies (16 atoms, 108 k-points, bands at 4 k-points): 24 s on 4 vCPUs (AMD EPYC).", "Our DFT code, r²SCAN DFPT Γ-point phonons, permittivity and Born charges with their ground state (16 atoms, 54 k-points, 54-point k-mesh for the density and further k-points of its own for the field's response): 37 s on 16 vCPUs (AMD EPYC).", "pydefect, finite-size charge corrections, 11 runs: 2 to 3 s each on 4 vCPUs, summing to 25 s.", "Its runs, timed or not, include those on the perfect crystal, and the semilocal search for the defect's structures."]}}